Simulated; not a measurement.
{"material": "Al(111) on C-ended Ti₃AlC(001) (antiperovskite structure)", "family": "metal films on ceramics with which they would react", "design": {"metal": "Al(111)", "substrate": "Ti3AlC(001):C"}, "interface": "Al(111) on C-ended Ti₃AlC(001) (antiperovskite structure)", "metal_structure": "fcc", "model": "A clean film on a clean face, at 0 K. It is strained to a common cell with at least six of its atoms to a layer, and never to a smaller one or a multiple of that, even where the two lattices match, so it usually meets the face at many different sites. The work of adhesion is the work to part them, or twice the metal's surface energy if that is less. The contact angle follows from it by the Young–Dupré equation.", "method": "r²SCAN+rVV10 with PAW at 450 eV, in the DFT code. The learned potential PET-MAD searched for the face's reconstruction and the film's placing, and DFT relaxed the lowest that it found, with the ceramic's lower half held and the film's outer layers rigid. There is no dipole correction. Each material's crystal and surface energy, and an insulator's band edges, were calculated once beforehand, and aren't among this design's timed runs.", "check_against_measurements": {"summary": "This method failed its check. On 45 pairs that would react, changes in the work of adhesion were 1.3 J/m² from those of liquid drops, mostly read at second hand, where 0.45 was allowed and predicting none gives 0.94. Under half of the large changes had the right sign. The drops' works were divided by 0.78, for temperature. A real drop lies on the products of its reaction, while this film lies on the unreacted crystal. The angle was not scored, and the height and any barrier are unchecked.", "properties": {}}, "warnings": ["This face's ending names its highest atoms, or an ionic crystal's highest cation, which needn't make up its whole outer plane."], "caution": "Some of these results are doubtful; see the notes after them.", "work_of_adhesion_J_per_m2": 2.06, "work_to_part_J_per_m2": 2.83, "work_to_part_before_sides_relax_J_per_m2": 3.98, "work_to_part_by_PET_MAD_J_per_m2": 2.53, "given_back_as_sides_relax_J_per_m2": {"film": 0.6, "ceramic": 0.54}, "contact_angle_degrees": 0, "metal_surface_energy_J_per_m2": 1.03, "ceramic_surface_energy_mean_of_both_faces_J_per_m2": 2.25, "first_layer_above_highest_ceramic_atom_angstrom": 1.87, "first_layer_to_nearest_ceramic_atom": {"Al–Ti": {"least_angstrom": 2.62, "mean_angstrom": 2.7, "film_atoms": 15, "film_atoms_near_the_least": 15, "near_means_within_angstrom": 0.35}, "Al–Al": {"least_angstrom": 4.02, "mean_angstrom": 4.74, "film_atoms": 15, "film_atoms_near_the_least": 3, "near_means_within_angstrom": 0.35}, "Al–C": {"least_angstrom": 2.04, "mean_angstrom": 2.9, "film_atoms": 15, "film_atoms_near_the_least": 6, "near_means_within_angstrom": 0.35}}, "in_the_top_angstrom_of_a_cell_of_the_bare_face": "1 C and 2 Ti", "area_angstrom2": 103.9, "film_principal_strains": [0.0218, -0.0168], "angle_as_laid_between_film_shortest_in_plane_bond_and_face_shortest_repeat_degrees": 0.0, "k_mesh": [3, 2, 1], "crystals": ["Ti₃AlC is indexed in Pm-3m, with a = 4.160 Å, as DFT relaxed it. It started from the Materials Project's entry mp-3271, which PET-MAD relaxed first."], "structure_relaxed_by_PET_MAD": {"cell_angstrom": [[-8.321, 0.0, 0.0], [-4.16, -12.481, 0.0], [0.0, 0.0, 26.586]], "elements": ["Ti", "Ti", "Ti", "Ti", "Ti", "Ti", "Al", "Al", "Al", "Al", "Al", "Al", "Ti", "Ti", "Ti", "Ti", "Ti", "Ti", "Ti", "Ti", "Ti", "Ti", "Ti", "Ti", "C", "C", "C", "C", "C", "C", "Ti", "Ti", "Ti", "Ti", "Ti", "Ti", "Al", "Al", "Al", "Al", "Al", "Al", "Ti", "Ti", "Ti", "Ti", "Ti", "Ti", "Ti", "Ti", "Ti", "Ti", "Ti", "Ti", "C", "C", "C", "C", "C", "C", "Al", "Al", "Al", "Al", "Al", "Al", "Al", "Al", "Al", "Al", "Al", "Al", "Al", "Al", "Al", "Al", "Al", "Al", "Al", "Al", "Al", "Al", "Al", "Al", "Al", "Al", "Al", "Al", "Al", "Al", "Al", "Al", "Al", "Al", "Al", "Al", "Al", "Al", "Al", "Al", "Al", "Al", "Al", "Al", "Al", "Al", "Al", "Al", "Al", "Al", "Al", "Al", "Al", "Al", "Al", "Al", "Al", "Al", "Al", "Al"], "positions_angstrom": [[-6.241, -6.241, 5.5], [-6.241, -2.08, 5.5], [-2.081, -6.241, 5.5], [-2.081, -2.08, 5.5], [-6.241, -10.401, 5.5], [-10.401, -10.401, 5.5], [-8.321, -8.321, 5.611], [-8.321, -4.16, 5.611], [-4.16, -8.321, 5.611], [-4.16, -4.16, 5.611], [-4.16, 0.0, 5.611], [-0.0, 0.0, 5.611], [-6.241, -8.321, 7.549], [-6.241, -4.16, 7.549], [-10.401, -8.321, 7.549], [-2.08, -4.16, 7.549], [-2.08, 0.0, 7.549], [-6.241, 0.0, 7.549], [-8.321, -6.241, 7.549], [-8.321, -2.08, 7.549], [-4.16, -6.241, 7.549], [-4.16, -2.08, 7.549], [-8.321, -10.401, 7.549], [-4.16, -10.401, 7.549], [-6.241, -6.241, 7.549], [-6.241, -2.08, 7.549], [-2.08, -6.241, 7.549], [-2.08, -2.08, 7.549], [-6.241, -10.401, 7.549], [-10.401, -10.401, 7.549], [-6.149, -6.197, 9.63], [-6.153, -2.03, 9.656], [-2.167, -6.194, 9.63], [-2.165, -2.038, 9.655], [-6.26, -10.475, 9.608], [-10.376, -10.481, 9.609], [-8.323, -8.317, 9.589], [-8.321, -4.136, 9.6], [-4.16, -8.351, 9.586], [-4.162, -4.149, 9.697], [-4.158, 0.003, 9.696], [-0.007, 0.024, 9.543], [-6.059, -8.309, 11.67], [-6.625, -4.127, 11.8], [-10.573, -8.311, 11.665], [-1.69, -4.129, 11.806], [-2.465, 0.018, 12.065], [-5.836, 0.015, 12.079], [-8.318, -6.465, 11.664], [-8.319, -1.702, 11.646], [-4.158, -5.815, 12.152], [-4.158, -2.593, 12.022], [-8.32, -10.163, 11.742], [-4.159, -10.594, 11.701], [-6.215, -6.203, 11.717], [-6.234, -2.044, 11.766], [-10.422, -6.204, 11.715], [-2.083, -2.045, 11.764], [-6.25, -10.413, 11.665], [-10.388, -10.417, 11.666], [-14.846, -6.456, 13.755], [-10.116, -6.453, 13.751], [-16.646, -8.45, 13.836], [-12.481, -6.264, 14.838], [-10.569, -10.21, 13.714], [-8.318, -11.296, 14.259], [-12.475, -8.448, 13.653], [-12.482, -12.242, 13.896], [-10.92, -14.423, 13.83], [-14.392, -10.202, 13.713], [-14.045, -14.42, 13.826], [-8.318, -4.257, 14.015], [-16.642, -13.842, 14.365], [-11.192, -4.071, 14.259], [-13.762, -4.071, 14.254], [-15.238, -4.997, 16.425], [-9.682, -4.994, 16.422], [-8.302, -7.418, 16.324], [-12.458, -4.652, 16.698], [-11.018, -7.518, 16.549], [-9.685, -9.934, 16.394], [-13.912, -7.534, 16.553], [-12.464, -9.914, 16.152], [-11.102, -12.392, 16.378], [-15.25, -9.939, 16.4], [-13.829, -12.388, 16.391], [-12.464, -14.955, 16.355], [-16.627, -12.43, 16.609], [-15.16, -14.831, 16.482], [-18.091, -14.837, 16.488], [-6.92, -3.242, 18.783], [-9.694, -3.242, 18.783], [-8.307, -5.739, 18.783], [-12.467, -3.242, 18.783], [-11.08, -5.739, 18.783], [-9.694, -8.235, 18.783], [-13.854, -5.739, 18.783], [-12.467, -8.235, 18.783], [-11.08, -10.731, 18.783], [-15.241, -8.235, 18.783], [-13.854, -10.731, 18.783], [-12.467, -13.227, 18.783], [-16.628, -10.731, 18.783], [-15.241, -13.227, 18.783], [-18.014, -13.227, 18.783], [-15.241, -6.571, 21.086], [-9.694, -6.571, 21.086], [-16.628, -9.067, 21.086], [-12.467, -6.571, 21.086], [-11.08, -9.067, 21.086], [-9.694, -11.563, 21.086], [-13.854, -9.067, 21.086], [-12.467, -11.563, 21.086], [-11.08, -14.059, 21.086], [-15.241, -11.563, 21.086], [-13.854, -14.059, 21.086], [-8.307, -4.074, 21.086], [-16.628, -14.059, 21.086], [-11.08, -4.074, 21.086], [-13.854, -4.074, 21.086]]}, "structure_relaxed_by_DFT": {"cell_angstrom": [[-8.321, 0.0, 0.0], [-4.16, -12.481, 0.0], [0.0, 0.0, 26.586]], "elements": ["Ti", "Ti", "Ti", "Ti", "Ti", "Ti", "Al", "Al", "Al", "Al", "Al", "Al", "Ti", "Ti", "Ti", "Ti", "Ti", "Ti", "Ti", "Ti", "Ti", "Ti", "Ti", "Ti", "C", "C", "C", "C", "C", "C", "Ti", "Ti", "Ti", "Ti", "Ti", "Ti", "Al", "Al", "Al", "Al", "Al", "Al", "Ti", "Ti", "Ti", "Ti", "Ti", "Ti", "Ti", "Ti", "Ti", "Ti", "Ti", "Ti", "C", "C", "C", "C", "C", "C", "Al", "Al", "Al", "Al", "Al", "Al", "Al", "Al", "Al", "Al", "Al", "Al", "Al", "Al", "Al", "Al", "Al", "Al", "Al", "Al", "Al", "Al", "Al", "Al", "Al", "Al", "Al", "Al", "Al", "Al", "Al", "Al", "Al", "Al", "Al", "Al", "Al", "Al", "Al", "Al", "Al", "Al", "Al", "Al", "Al", "Al", "Al", "Al", "Al", "Al", "Al", "Al", "Al", "Al", "Al", "Al", "Al", "Al", "Al", "Al"], "positions_angstrom": [[-6.241, -6.241, 5.5], [-6.241, -2.08, 5.5], [-2.081, -6.241, 5.5], [-2.081, -2.08, 5.5], [-6.241, -10.401, 5.5], [-10.401, -10.401, 5.5], [-8.321, -8.321, 5.611], [-8.321, -4.16, 5.611], [-4.16, -8.321, 5.611], [-4.16, -4.16, 5.611], [-4.16, 0.0, 5.611], [-0.0, 0.0, 5.611], [-6.241, -8.321, 7.549], [-6.241, -4.16, 7.549], [-10.401, -8.321, 7.549], [-2.08, -4.16, 7.549], [-2.08, 0.0, 7.549], [-6.241, 0.0, 7.549], [-8.321, -6.241, 7.549], [-8.321, -2.08, 7.549], [-4.16, -6.241, 7.549], [-4.16, -2.08, 7.549], [-8.321, -10.401, 7.549], [-4.16, -10.401, 7.549], [-6.241, -6.241, 7.549], [-6.241, -2.08, 7.549], [-2.08, -6.241, 7.549], [-2.08, -2.08, 7.549], [-6.241, -10.401, 7.549], [-10.401, -10.401, 7.549], [-6.167, -6.196, 9.632], [-6.171, -2.046, 9.651], [-2.15, -6.195, 9.632], [-2.144, -2.045, 9.65], [-6.244, -10.479, 9.604], [-10.394, -10.477, 9.604], [-8.319, -8.319, 9.58], [-8.317, -4.145, 9.58], [-4.158, -8.339, 9.574], [-4.159, -4.156, 9.629], [-4.16, 0.008, 9.617], [0.003, 0.009, 9.517], [-6.053, -8.314, 11.666], [-6.616, -4.128, 11.795], [-10.58, -8.314, 11.664], [-1.691, -4.126, 11.796], [-2.473, -0.003, 12.02], [-5.841, -0.0, 12.02], [-8.316, -6.478, 11.669], [-8.314, -1.689, 11.648], [-4.154, -5.833, 12.083], [-4.156, -2.572, 11.999], [-8.317, -10.156, 11.72], [-4.157, -10.64, 11.691], [-6.22, -6.207, 11.723], [-6.227, -2.06, 11.761], [-10.412, -6.208, 11.724], [-2.082, -2.062, 11.757], [-6.244, -10.43, 11.658], [-10.391, -10.426, 11.661], [-14.882, -6.445, 13.748], [-10.067, -6.451, 13.754], [-16.636, -8.465, 13.767], [-12.474, -6.285, 14.754], [-10.57, -10.229, 13.689], [-8.32, -11.324, 14.194], [-12.476, -8.48, 13.587], [-12.476, -12.271, 13.786], [-10.916, -14.42, 13.804], [-14.385, -10.23, 13.681], [-14.028, -14.426, 13.798], [-8.315, -4.24, 13.956], [-16.63, -13.87, 14.336], [-11.19, -4.069, 14.212], [-13.753, -4.066, 14.215], [-15.249, -5.025, 16.367], [-9.687, -5.019, 16.371], [-8.31, -7.454, 16.293], [-12.463, -4.687, 16.633], [-11.026, -7.539, 16.474], [-9.697, -9.95, 16.338], [-13.909, -7.546, 16.475], [-12.46, -9.928, 16.125], [-11.084, -12.407, 16.279], [-15.244, -9.954, 16.338], [-13.834, -12.404, 16.3], [-12.466, -14.945, 16.314], [-16.625, -12.419, 16.556], [-15.158, -14.85, 16.435], [-18.091, -14.855, 16.438], [-6.927, -3.243, 18.747], [-9.701, -3.243, 18.747], [-8.314, -5.739, 18.747], [-12.474, -3.243, 18.747], [-11.088, -5.739, 18.747], [-9.701, -8.236, 18.747], [-13.861, -5.739, 18.747], [-12.474, -8.236, 18.747], [-11.088, -10.732, 18.747], [-15.248, -8.236, 18.747], [-13.861, -10.732, 18.747], [-12.474, -13.228, 18.747], [-16.635, -10.732, 18.747], [-15.248, -13.228, 18.747], [-18.022, -13.228, 18.747], [-15.248, -6.572, 21.05], [-9.701, -6.572, 21.05], [-16.635, -9.068, 21.05], [-12.474, -6.572, 21.05], [-11.088, -9.068, 21.05], [-9.701, -11.564, 21.05], [-13.861, -9.068, 21.05], [-12.474, -11.564, 21.05], [-11.088, -14.06, 21.05], [-15.248, -11.564, 21.05], [-13.861, -14.06, 21.05], [-8.314, -4.075, 21.05], [-16.635, -14.06, 21.05], [-11.088, -4.075, 21.05], [-13.861, -4.075, 21.05]]}, "work_of_adhesion_is_capped": "The calculated work to part is larger than the metal's own work of cohesion, so the work of adhesion is the latter. The work to part is the interface's, and a margin of under about 0.1 J/m² doesn't settle which would break first.", "notes_on_the_results": {"warnings": ["The first layer's atoms have moved sideways against one another by 0.8 Å in rms, so that layer has turned or rearranged under the rest of the film, and the results are for that structure. In PET-MAD this placing takes 2.53 J/m² to part, against a median of 2.50 for all 16.", "The ceramic's top, from which the height is taken, is at its highest Ti, and 0.22 Å above the bare face's. Of the atoms in its outer 1 Å, 11 of 12 Ti have risen by 0.11 to 0.53 Å and 5 of 6 C have sunk by 0.10 to 0.20 Å. The rest have kept their heights within 0.1 Å.", "By PET-MAD's energies of known phases, these two would react, by 0.21 eV an atom. This is their contact before any new phase has grown."]}, "run_times": ["search of a film's placings with PET-MAD (120 atoms): 100 s on 16 vCPUs (Intel Xeon).", "r²SCAN+rVV10 relaxation of a slab, 6 runs (60 to 120 atoms): 23 to 371 s each on 16 vCPUs (AMD EPYC)."]}